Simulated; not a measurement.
{"material": "amorphous Hf₄₉La₃₃Mg₁₈ oxide", "family": "amorphous high-κ oxides", "design": {"base": "Hf", "second": "Mg", "second_percent": 18, "third": "La", "third_percent": 33, "fourth": null, "fourth_percent": 0, "nitrogen": 0}, "nominal_atomic_percent": {"Hf": 18.46, "La": 12.43, "Mg": 6.78, "O": 62.34}, "method": "One cell of this glass, which learned potentials quenched from the melt and DFT then relaxed. One cell's values scatter about the glass's. Springs kept the hot anions from pairing. So fast a quench leaves more disorder than a real glass has, and the composition may really crystallise or unmix. VASP then calculated the cells in r²SCAN+rVV10 at one k-point, without spin. A cell counts as relaxed if no force is over 0.15 eV/Å. A learned potential proposes how the ions follow a strain or a field, and directions in which it slides are pinned. That can leave one cell's modulus a fifth too high. The moduli are Voigt's averages, an upper bound. Neighbours are counted within 1.32 times the cation's usual distance to its three nearest anions, and their means are over the cations. The mean bond length averages each kind of bond's median. The formation energy is from the elements' crystals and molecules, whose runs had their own cutoff and k-meshes, with no correction. The electrons' responses are plain r²SCAN's. The spectrum is of independent electrons on a finer mesh, with the empty bands raised by HSE06's shift. Tauc's line is fitted where α is 30,000 to 200,000 per cm, and no gap is given where it ends well below the cells' lowest transitions. The index is at 633 nm, from ε∞ in a finite field, with that spectrum's dispersion.", "check_against_measurements": {"summary": "Against measurements on dense films and bulk glasses of oxides and oxynitrides, this method's mean error, and its root-mean-square error in a change, were: density 1% low and 5% (45 cases); Young's modulus 18% low and 21% (29 cases); index 1% high and 3% (34 cases); dielectric constant κ 3% low and 37% (76 cases); Tauc gap 13% low and 23% (31 cases, and 1 with no value). Over amorphous materials of all sorts, they were 1% high and 2% for 50 bond lengths, and 1% high and 13% for 53 coordination numbers. No formation energy or thermal conductivity was compared.", "properties": {"density": {"bar": "met", "least_change_taken_as_resolved": "12%"}, "Young's modulus": {"bar": "missed, with an error in a change of 21% (23% among films), against a bar of 11% and 64% for predicting no change", "least_change_taken_as_resolved": "26%"}, "refractive index": {"bar": "missed, with an error in a change of 4.1% among films, against a bar of 3.5% and 19% for predicting no change", "least_change_taken_as_resolved": "7%"}, "dielectric constant κ": {"bar": "missed, with an error in a change of 37% (45% among films), against a bar of 15% and 90% for predicting no change", "least_change_taken_as_resolved": "57%"}, "Tauc gap": {"bar": "missed, with an error in a change of 23%, against a bar of 9% and 39% for predicting no change", "least_change_taken_as_resolved": "26%"}, "mean bond length": {"bar": "missed, with an error in a change of 2.7% among films, against a bar of 2% and 22% for predicting no change", "least_change_taken_as_resolved": "4%"}, "mean coordination number": {"bar": "missed, with an error in a change of 13% (15% among films), against a bar of 10% and 69% for predicting no change", "least_change_taken_as_resolved": "17%"}}}, "known_limit": "In the comparison with measurements, five of nine films with much La or Zr had a calculated κ of 1.6 to 1.8 times the measured one, though two of LaLuO₃ had a third too little. So a rise in κ that comes from adding either may not be real.", "atoms_in_the_cell": {"Hf": 18, "La": 12, "Mg": 7, "O": 61}, "density_g_per_cm3": 7.396, "mean_coordination": 6.054, "mean_bond_length_angstrom": 2.219, "formation_energy_ev_per_atom": -3.603, "static_dielectric_constant": 22.589, "refractive_index": 2.018, "tauc_gap_ev": 5.451, "electronic_dielectric_constant": 3.958, "hse06_gap_between_levels_at_gamma_ev": 5.379, "failures": ["It gave no elastic constants. They came out unstable, which this method's noise can cause."], "structure_from_the_learned_potential": {"cubic_cell_side_angstrom": 11.103, "positions_angstrom": {"Hf": [[8.891, 8.305, 0.022], [3.562, 6.92, 0.148], [10.316, 4.021, 4.05], [1.53, 1.395, 2.688], [3.328, 2.145, 8.681], [0.573, 6.973, 1.915], [9.206, 4.554, 0.005], [1.206, 4.82, 10.541], [3.987, 9.913, 8.327], [4.191, 2.911, 0.589], [6.209, 0.616, 6.826], [4.283, 5.094, 3.061], [0.813, 0.063, 7.795], [6.217, 9.028, 1.971], [2.919, 8.86, 3.205], [2.036, 2.957, 5.397], [6.473, 6.106, 0.437], [8.701, 1.877, 2.336]], "La": [[4.389, 5.353, 8.205], [8.296, 6.825, 3.913], [5.331, 7.736, 5.692], [6.894, 3.5, 5.043], [8.551, 6.306, 7.817], [0.931, 7.827, 8.661], [8.649, 10.109, 8.264], [10.675, 0.93, 10.731], [2.821, 10.4, 0.289], [10.771, 3.281, 7.929], [7.071, 2.581, 9.526], [1.717, 6.4, 5.337]], "Mg": [[7.617, 10.431, 4.311], [3.851, 0.119, 5.233], [10.864, 9.915, 2.749], [5.62, 1.178, 2.689], [10.228, 8.71, 5.618], [9.923, 0.557, 5.49], [7.269, 0.06, 0.146]], "O": [[8.024, 0.119, 6.138], [9.954, 1.047, 8.496], [10.533, 10.141, 6.842], [4.88, 3.176, 9.546], [6.042, 5.487, 3.862], [8.777, 4.852, 5.179], [0.619, 1.496, 6.223], [9.639, 10.038, 4.228], [4.58, 5.018, 0.938], [8.798, 4.126, 9.075], [2.246, 9.763, 7.441], [3.639, 9.355, 4.928], [9.372, 2.197, 4.37], [0.972, 3.131, 3.506], [1.696, 10.473, 2.579], [4.067, 0.766, 7.131], [7.01, 2.506, 3.051], [5.719, 0.608, 4.785], [2.701, 1.346, 4.34], [0.304, 5.344, 8.797], [0.821, 10.246, 9.677], [10.657, 5.962, 0.401], [2.532, 6.213, 9.693], [7.735, 7.322, 1.669], [9.634, 8.089, 9.19], [4.43, 9.993, 2.172], [8.473, 7.817, 6.012], [2.91, 3.435, 7.195], [7.226, 4.265, 0.392], [5.284, 6.514, 10.024], [3.419, 6.937, 6.847], [10.402, 8.503, 1.402], [3.767, 0.343, 9.596], [4.334, 3.069, 2.593], [2.268, 8.182, 1.193], [1.376, 1.735, 8.838], [5.618, 9.594, 7.198], [9.074, 10.291, 10.645], [10.707, 5.945, 3.381], [6.333, 5.98, 7.072], [8.485, 1.73, 0.314], [2.533, 1.612, 1.03], [5.089, 7.4, 1.5], [6.716, 8.683, 3.897], [7.294, 10.957, 2.3], [10.679, 0.868, 2.143], [6.938, 9.163, 0.093], [5.528, 1.435, 0.604], [6.497, 2.558, 7.121], [0.986, 8.178, 3.64], [8.179, 6.4, 10.408], [3.197, 4.463, 4.663], [6.823, 0.376, 8.863], [3.606, 8.706, 9.914], [0.448, 4.256, 5.749], [10.84, 3.377, 10.636], [9.454, 3.758, 2.093], [2.047, 5.669, 1.19], [2.628, 3.448, 10.317], [3.461, 6.921, 3.649], [0.124, 7.362, 6.626]]}}, "structure_relaxed_by_dft": {"cubic_cell_side_angstrom": 11.06, "positions_angstrom": {"Hf": [[8.865, 8.272, 0.011], [3.561, 6.908, 0.139], [10.266, 3.996, 4.038], [1.503, 1.407, 2.674], [3.32, 2.117, 8.667], [0.568, 6.949, 1.927], [9.171, 4.515, 0.014], [1.202, 4.794, 10.544], [3.988, 9.845, 8.281], [4.182, 2.909, 0.589], [6.171, 0.619, 6.789], [4.243, 5.123, 3.014], [0.815, 0.046, 7.756], [6.195, 9.019, 1.959], [2.878, 8.85, 3.204], [2.055, 2.953, 5.364], [6.457, 6.089, 0.435], [8.644, 1.872, 2.333]], "La": [[4.389, 5.315, 8.155], [8.273, 6.818, 3.899], [5.302, 7.672, 5.633], [6.761, 3.617, 5.087], [8.656, 6.258, 7.712], [0.98, 7.792, 8.627], [8.601, 10.033, 8.192], [10.641, 0.907, 10.687], [2.796, 10.359, 0.283], [10.764, 3.244, 7.909], [7.039, 2.58, 9.48], [1.689, 6.367, 5.326]], "Mg": [[7.579, 10.408, 4.301], [3.826, 0.123, 5.204], [10.791, 9.895, 2.716], [5.599, 1.244, 2.713], [10.238, 8.666, 5.549], [9.895, 0.544, 5.459], [7.228, 0.069, 0.119]], "O": [[7.996, 0.153, 6.11], [9.933, 1.006, 8.438], [10.505, 10.082, 6.785], [4.85, 3.177, 9.527], [6.005, 5.554, 3.814], [8.749, 4.837, 5.205], [0.665, 1.472, 6.201], [9.583, 9.991, 4.194], [4.57, 5.001, 0.91], [8.768, 4.084, 9.014], [2.235, 9.688, 7.413], [3.622, 9.323, 4.922], [9.41, 2.149, 4.321], [0.993, 3.169, 3.475], [1.66, 10.442, 2.572], [4.028, 0.729, 7.1], [6.996, 2.537, 3.119], [5.683, 0.609, 4.756], [2.698, 1.347, 4.3], [0.268, 5.323, 8.799], [0.839, 10.167, 9.654], [10.631, 5.928, 0.433], [2.515, 6.159, 9.672], [7.716, 7.33, 1.662], [9.6, 8.038, 9.137], [4.387, 9.933, 2.147], [8.44, 7.825, 5.994], [2.909, 3.398, 7.175], [7.187, 4.235, 0.4], [5.273, 6.502, 9.971], [3.373, 6.935, 6.867], [10.362, 8.472, 1.389], [3.792, 0.317, 9.557], [4.327, 3.079, 2.594], [2.246, 8.147, 1.205], [1.375, 1.699, 8.836], [5.629, 9.538, 7.162], [9.023, 10.246, 10.585], [10.661, 5.933, 3.401], [6.307, 5.859, 6.942], [8.455, 1.753, 0.298], [2.516, 1.601, 1.027], [5.07, 7.358, 1.508], [6.675, 8.671, 3.885], [7.275, 10.945, 2.285], [10.614, 0.87, 2.112], [6.886, 9.12, 0.07], [5.519, 1.432, 0.61], [6.378, 2.57, 7.101], [0.942, 8.162, 3.673], [8.17, 6.353, 10.382], [3.242, 4.459, 4.668], [6.783, 0.374, 8.814], [3.561, 8.641, 9.866], [0.456, 4.224, 5.736], [10.81, 3.34, 10.607], [9.407, 3.771, 2.089], [2.065, 5.634, 1.236], [2.61, 3.416, 10.291], [3.425, 6.918, 3.649], [0.067, 7.275, 6.619]]}}, "run_times": ["melt and quench on the learned potential PET-MAD-S 1.6 (with VASP's single points, to correct its pressure), 6 runs (96 to 98 atoms): 4,701 to 8,147 s each on 4 vCPUs (AMD EPYC, Intel Xeon).", "r²SCAN+rVV10 relaxation in VASP, 6 runs (96 to 98 atoms): 479 to 1,864 s each on 16 vCPUs (AMD EPYC, Intel Xeon).", "r²SCAN response to a field in VASP, 4 runs (96 to 98 atoms): 1,719 to 2,747 s each on 16 vCPUs (AMD EPYC, Intel Xeon).", "r²SCAN+rVV10 force constants in VASP, 4 runs (96 to 98 atoms): 1,015 to 1,604 s each on 16 vCPUs (AMD EPYC).", "r²SCAN+rVV10 elastic constants in VASP, 5 runs (96 to 98 atoms): 1,230 to 3,089 s each on 16 vCPUs (AMD EPYC, Intel Xeon).", "HSE06 levels in VASP, 4 runs (96 to 98 atoms): 264 to 517 s each on 16 vCPUs (AMD EPYC, Intel Xeon).", "r²SCAN optical spectrum in VASP, 4 runs (96 to 98 atoms): 852 to 1,436 s each on 16 vCPUs (AMD EPYC, Intel Xeon).", "r²SCAN+rVV10 elastic constants in VASP, with no result: 1,651 s on 16 vCPUs (AMD EPYC)."]}